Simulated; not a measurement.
{"formula": "TmNiC2", "space_group": "Amm2", "property": "surface energy and work function", "of": {"face": "(1 1 1)", "terminations": ["C, with C at 0.77 Å and Tm at 0.88 Å beneath it as cut", "Ni, with Tm at 0.27 Å beneath it as cut"]}, "method": {"name": "r²SCAN on a slab", "program": "our DFT code", "known_error": "In our r²SCAN tests, work functions were 0.2 eV too low on average and up to 0.7 (37 faces of 16 crystals), and five elements' mean surface energies within 21% of measurement; compounds' are untested."}, "notes": ["The slab has no spin, so any moment that Ni would take up at the face is left out.", "The surface stress is rough: in our test on one face of a metal, it went from 0.8 to 1.9 N/m with the mesh and the thickness.", "The cut breaks 21.6 Tm–C (2.58 to 2.62 Å), 16.2 Tm–Ni (2.90 to 2.91 Å) and 5.4 Ni–C (1.91 Å) bonds per nm², for the two new faces together.", "The slab's two sides differ, so its energy and stress are their means, and any pair of numbers is in the order of the terminations.", "The slab is bare and stoichiometric. A learned potential (PET-OMat) chose its cut and starting positions, from which r²SCAN relaxed it, with its middle held. A reconstruction may have been missed, and no other thickness was tried.", "The remaining notes are on the crystal's structure and ground state.", "Tm is calculated as trivalent, with its 4f electrons held in the core, so their moment and levels are left out. Its PAW file is pslibrary's, regenerated with an added f projector that was set by agreement with VASP."], "values": {"mean_surface_energy_J_per_m2": 1.6, "work_function_eV": [3.54, 3.35], "mean_tensile_surface_stress_averaged_over_directions_N_per_m": 0.7, "outer_atoms_move_out_from_slab_middle_A": [{"C": -0.3}, {"Ni": -0.22}]}, "structure": {"cell": {"a": 3.496, "b": 4.463, "c": 5.932}, "sites": [["Tm", "2a", 0, 0, 0], ["Ni", "2b", 0.5, 0, 0.3909], ["C", "4e", 0.5, 0.1535, 0.7005]], "relaxed_in": "r²SCAN", "starting_structure": "a calculated one from the Materials Project", "slab": {"atoms": 24, "thickness_A": 15.0, "surface_cell": {"a": 3.71, "b": 5.1, "gamma": 78.4}}}, "ground_state": {"method": "r²SCAN", "program": "our DFT code", "energy_above_hull_meV_per_atom": 0, "magnetic_order_without_4f_moments": "none"}, "run_times": {"this_property": ["The learned potential PET-OMat, first guess at the structure, which DFT may not use (4 atoms): 12 s on 4 vCPUs (AMD EPYC).", "The learned potential PET-OMat, screening and relaxations of candidate slabs, 3 runs (at most 112 atoms): from 45 s (1 face) to 2.7 min (12 faces) on 16 vCPUs (AMD EPYC), summing to 4.2 min.", "Our DFT code, r²SCAN relaxation in a fixed cell, 5 runs (cell with vacuum): from 22 s (16 atoms, 100 k-points, 5 steps) to 64 s (32 atoms, 60 k-points, 6 steps) on 16 vCPUs (AMD EPYC), summing to 3.8 min.", "Our DFT code, r²SCAN single point, 7 runs: from 24 s (8 atoms, 2,280 k-points) to 1.9 min (32 atoms, 120 k-points, cell with vacuum) on 16 vCPUs (AMD EPYC), summing to 6.0 min.", "Our DFT code, r²SCAN single point, 3 runs (4 atoms): from 21 s (4,275 k-points) to 79 s (4,290 k-points) on 4 vCPUs (AMD EPYC), summing to 2.4 min.", "Together these used 3.9 vCPU-hours.", "These runs were for 5 cuts of its faces together."]}}